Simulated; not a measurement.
{"fragment": "F2", "formula": "F2", "face": "RuAl(100)", "about": "Part of a network of reactions for the thermal atomic layer deposition of RuAl on itself. The slab was cut from the crystal at rev-vdW-DF2's lattice (a = 2.993 Å), and is 8.8 Å thick, with its lowest 57% of atoms held and Al outermost. In rev-vdW-DF2 it had the lowest surface energy of 8 endings of 5 low-index faces that aren't polar, each in its smallest cell, at chemical potentials midway between those of the film's equilibria with its two neighbouring solids. In rev-vdW-DF2's tests of this slab with Cl, CO and an adatom, a finer k-mesh than the energies' moved an energy of adsorption by up to 0.02 eV (0.9%), a wider cell (where the site was the same) by 0.02 eV (0.9%), and more held layers by 0.02 eV (1.2%), where the percentages are of those energies' mean size.", "method": "Plane-wave PAW DFT. rev-vdW-DF2 made the structures and vibrations, from starts that learned potentials proposed, and r²SCAN+rVV10, optB88-vdW and RPBE are single points on those structures. optB88-vdW is close kin to rev-vdW-DF2, so their agreement shows little, and RPBE has no dispersion, so it binds large fragments too weakly. A star marks what is adsorbed. Each fragment is alone in its cell on a clean face, where a film that grows is crowded and rough. Energies are electronic, with no zero-point energy unless they say so. The slab is Al48Ru36, with its lowest 48 atoms held, in a cell of 1.07 nm² by 22.5 Å, with a dipole correction. Its k-mesh is 2×2 shifted for structures and 3×3 for energies, which are extrapolated from a Gaussian smearing of 0.2 eV. Each energy had a search for lower electronic states. rev-vdW-DF2's also tested for a magnet, and the other methods have spin only where it found one. Free molecules and solids were relaxed in rev-vdW-DF2 too, in cells and meshes of their own, and each method has one cutoff for them and the slab. Atoms count as bonded within 1.22 times the sum of their covalent radii plus 0.1 Å, and hollows of different stacking aren't told apart. Wavenumbers are with the slab held still, so by the reduced mass the stretch of a bond to one of its atoms is too low, by up to about half where that atom is much the lighter.", "search": "The learned potential PET-MAD relaxed 40 starts, which were made by docking it at random sites. Another learned potential relaxed 48 more starts. DFT relaxed 2 of the proposed structures.", "known_errors": ["Against 9 binding energies of H, O and small molecules on Ru, Rh and Ir, derived from measurements, the mean absolute error was 0.33 eV (29% of the mean size) in rev-vdW-DF2, 0.49 (43%) in r²SCAN+rVV10, 0.33 (29%) in optB88-vdW and 0.29 (25%) in RPBE. In rev-vdW-DF2, all of them were too strong. RPBE's error is mostly that of NH₃ and two alkanes, which it binds too weakly or not at all. In rev-vdW-DF2, 7 differences between them of over 0.2 eV (0.61 on average) were 25% off, and 100% had the right sign. So rev-vdW-DF2 missed our pass mark (0.2 eV and 25%, with differences under 50% off and 85% right in sign). Trends between faces are barely tested. No measured case had a halogen, a precursor or a large ligand, or was on Mo or a compound.", "A random 75 early fragments were searched again, about three times as hard and from another seed. In rev-vdW-DF2 that found a state over 0.1 eV lower (3% of a mean formation energy) in 6 of them, by at most 0.8 eV. The larger ones among them had had about 50 to 65 starts on PET-MAD, where later ones have 112."], "first_starts_that_became_something_else_on_PET-MAD": {"2 F*": 40}, "outcome": "No minimum was found in which it stays whole. In rev-vdW-DF2 the lowest of its starts relaxed to 2 F*.", "run_times": ["a search for a fragment's poses with the learned potential PET-MAD (86 atoms): 92 s on 16 vCPUs (AMD EPYC).", "relaxations with a learned potential, and not DFT (86 atoms): 7 s on one shared H100.", "rev-vdW-DF2 relaxation of a slab, 3 runs (84 to 86 atoms): 28 to 83 s each on 16 vCPUs (AMD EPYC).", "rev-vdW-DF2 single point on a slab, with a search for lower electronic states, 2 runs (84 atoms): 15 to 194 s each on 16 vCPUs (AMD EPYC).", "r²SCAN+rVV10 single point on a slab, with a search for lower electronic states (84 atoms): 132 s on 16 vCPUs (AMD EPYC).", "optB88-vdW single point on a slab, with a search for lower electronic states (84 atoms): 25 s on 16 vCPUs (AMD EPYC).", "RPBE single point on a slab, with a search for lower electronic states (84 atoms): 26 s on 16 vCPUs (AMD EPYC)."]}